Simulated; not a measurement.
{"formula": "BiFe2SnO6", "space_group": "P1", "property": "spontaneous polarisation and its reversal", "method": {"name": "r²SCAN+U (U = 2.5 eV on Fe), with a search for a non-polar structure from which the Berry phase could be followed, at 0 K", "program": "The DFT code, with our own scripts for that search", "known_error": "The error of these figures isn't known, since our tests against measurement counted no such run."}, "notes": ["Of five far references that were found, DFT was given only the one that a learned potential, PET-OMat, chose after relaxing each itself. No value here is the potential's.", "References were sought only in the crystal's primitive cell. An antipolar order that needs a larger cell wasn't tried, and could lie far lower, even below the crystal.", "The search can miss a real ferroelectric, as in our tests it did NaNO₂, which reverses by turning its groups.", "The values leave out spin–orbit coupling.", "The remaining notes are on the crystal's structure and ground state.", "In our tests on oxides, the gap in r²SCAN with a U missed measured ones by 0.5 eV on average, and was about as often too wide as too narrow.", "r²SCAN+U can choose the wrong magnetic order, or give one to a crystal that really has none."], "caution": "Some of these results are doubtful; see the notes after them.", "structure": {"cell": {"a": 5.4, "b": 5.399, "c": 5.748, "alpha": 91.05, "beta": 117.03, "gamma": 119.78}, "sites": [["Bi", "1a", 0, 0, 0], ["Fe", "1a", 0.5465, 0.2703, 0.8335], ["Fe", "1a", 0.564, 0.7837, 0.3548], ["Sn", "1a", 0.9659, 0.4855, 0.4596], ["O", "1a", 0.0511, 0.1856, 0.6374], ["O", "1a", 0.0881, 0.4507, 0.1671], ["O", "1a", 0.4418, 0.8814, 0.6422], ["O", "1a", 0.5147, 0.0705, 0.1699], ["O", "1a", 0.7046, 0.6319, 0.158], ["O", "1a", 0.7516, 0.5787, 0.6364]], "relaxed_in": "r²SCAN+U (U = 2.5 eV on Fe)", "starting_structure": "a calculated one from the Alexandria database"}, "values": {"spontaneous_polarisation_μC_per_cm2": null, "switching_barrier_upper_bound_meV_per_atom": null, "polar_well_depth_upper_bound_meV_per_atom": null, "ideal_switching_field_upper_bound_MV_per_cm": null}, "ground_state": {"method": "r²SCAN+U", "program": "dft", "energy_above_hull_meV_per_atom": 85, "magnetic_order": "ferrimagnetic"}, "notes_on_the_results": {"notes": ["This run failed a check, so its figures are only in these notes, as calculated, and aren't given as values. The non-polar structure that was found is so distant that, without a firm path to it, it says little of the polar well.", "No polarisation or barrier is given. The reference is a non-polar structure halfway to the reversed crystal, but its moments aren't the crystal's. Each atom is taken straight to a nearby place of its kind in the reversed copy, so routes on which a group turns far, and most on which layers slide, aren't tried.", "Relaxed with its symmetry held, the reference has space group P-1, and came out 220 meV per atom above the crystal.", "With its own axes and origin, it has a = 5.869 Å, b = 5.998 Å, c = 6.05 Å, alpha = 62.14°, beta = 67.28° and gamma = 66.62°, with Bi at 1a (0, 0, 0), Fe at 1e (0.5, 0.5, 0), Fe at 1f (0.5, 0, 0.5), Sn at 1h (0.5, 0.5, 0.5), O at 2i (0.3028, 0.218, 0.6764), O at 2i (0.3031, 0.7572, 0.7147) and O at 2i (0.3083, 0.699, 0.218).", "The search found only far references, which take a large shear, or a shift of over 1.2 Å for some atom or 0.56 Å as a root mean square. A real crystal may well not switch by so long a route.", "With a U this crystal's electrons have several states, which weren't searched again in the reference. That could therefore lie lower, so its energy, the well's depth and the field aren't given as values. Where a reference slides back into the crystal, it is relaxed again from a symmetric filling of the orbitals, which can leave it tens of meV per atom too high."]}, "run_times": {"this_property": ["The learned potential PET-OMat, screening of polarisation-switching paths (10 atoms, 5 paths): 25 s on 4 vCPUs (AMD EPYC).", "r²SCAN+U relaxation, 2 runs (10 atoms, spin-polarised): 69 s (5×5×5 k-mesh, 13 steps) and 84 s (100 k-points, 17 steps) on 16 vCPUs (Intel Xeon).", "r²SCAN+U single point (10 atoms, 252 k-points, spin-polarised): 47 s on 16 vCPUs (Intel Xeon).", "r²SCAN+U single point with band energies, 3 runs (10 atoms, 252 k-points, spin-polarised): from 28 s (bands at 24 k-points) to 40 s (bands at 45 k-points) on 16 vCPUs, summing to 1.7 min.", "Together these used 83 vCPU-minutes."]}}